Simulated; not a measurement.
{"material": "P4/mmm BaNb₇O₉(001) on P6₃/mmc Be(0001)", "family": "joints between two conductors", "design": {"substrate": "Be", "film": "BaNb7O9", "fit": 1}, "method": "One abrupt interface between two stoichiometric slabs in vacuum, at 0 K, with the film strained to the substrate. Indices are on the axes of each space group's standard setting. Each crystal was relaxed beforehand in r²SCAN+rVV10 in VASP. The learned potential PET-MAD ranked its faces and endings, and with D3 chose the arrangement, and but for magnetic metals and some other magnets set the film's thinning and inner displacements and each slab's far face, which DFT holds as they are. r²SCAN+rVV10 in our DFT code (PAW, 480 eV, dipole correction) relaxed up to 6 Å on each side of the interface, and the same atoms of each slab alone, for up to three pairs of endings. The values are those of the pair with the highest work of separation less the cost of its two cuts, which is the potential's less what the bare slabs gain in DFT.", "check_against_measurements": {"summary": "The works were compared with published values for 30 pairs. The 6 pairs of solid elements, whose values rest on estimated surface energies, were 0.27 J/m² off (root mean square), but the 24 of a metal on a carbide, nitride or boride, mostly measured as liquid drops and then raised by 28% (the median by which the solid metals' calculated surface energies exceed their liquids' measured surface tensions), were 1.3 J/m² too high on average, and their differences hardly beat predicting none (1.15 against 1.26 J/m²). The work functions of 41 faces, nearly all of elements, were 0.31 eV off, and 0.11 eV too low on average. Works between other compounds, and the distance, are unchecked. About a fifth of the library was added after this comparison: most of its magnets, ordered alloys and semimetals, every crystal of over 24 atoms, and those with Pr, Nd or a noble gas.", "properties": {"work of separation": {"bar": "missed, with an error in a change of 1.18 J/m², against a bar of 0.45 and 1.44 for predicting no change", "least_change_taken_as_resolved": "1.45 J/m²"}, "contact potential": {"bar": "missed, with an error in a change of 0.41 eV, against a bar of 0.30 and 0.82 for predicting no change", "least_change_taken_as_resolved": "0.45 eV"}}}, "warnings": ["Nothing tests whether the two crystals would react, or whether this interface could be grown. Other faces, endings or oxygen contents can give very different values."], "substrate": {"formula": "Be", "space_group": "P6_3/mmc", "lattice_lengths_A": [2.261, 2.261, 3.574], "face": "(0001)", "cells_in_the_ending": 1, "outer_planes_before_relaxing": "Be, Be at 1.8 Å", "bare_work_function_eV": 5.4}, "film": {"formula": "BaNb7O9", "space_group": "P4/mmm", "lattice_lengths_A": [4.191, 4.191, 12.408], "face": "(001)", "cells_in_the_ending": 1, "outer_planes_before_relaxing": "BaO, NbO₂ at 2.0 Å", "note": "The lattice lengths are the unstrained crystal's, and the bare levels the strained film's.", "bare_work_function_eV": 0.93}, "fit": "4 cells of BaNb₇O₉(001) on 15 of Be(0001), with [010] along [7-5-20], in 66.4 Å² and 158 atoms; the film is strained by −0.9% and −4.6% in the plane and +1.8% along its normal", "values": {"work_of_separation_J_per_m2": 1.27, "shortest_distance_across_A": 3.25, "contact_potential_eV": -4.47}, "standard_errors": {"work_of_separation_J_per_m2": 0.02, "contact_potential_eV": 0.91, "shortest_distance_across_A": 0.42}, "definitions": {"work_of_separation_J_per_m2": "The energy to part the interface into two relaxed slabs, with the film still strained.", "shortest_distance_across_A": "The shortest distance between an atom of the substrate and one of the film.", "contact_potential_eV": "The film's work function less the substrate's, on the bare faces that join.", "standard_errors": "Rough allowances for tied endings, a field in a slab, charge in r²SCAN's bands or a semimetal's gap on the k-mesh. They aren't statistical, and leave out the method's own error."}, "search": ["the learned potential PET-MAD, with D3's dispersion, relaxed 32 placings of 2 pairs of endings, and has a work of separation of 1.18 J/m² for this one", "Be ends, before relaxing and in one cell of its face, in Be, Be at 1.8 Å", "BaNb₇O₉ ends, before relaxing and in one cell of its face, in BaO, NbO₂ at 2.0 Å"], "other_endings": ["in the same DFT with BaNb₇O₉ ending in NbO₂, Nb₂O at 2.1 Å, which ranks 0.03 J/m² behind: contact potential −2.66 eV and work of separation 1.22 J/m² (its joined cell's furthest atom, of Nb, moved 0.61 Å)", "another pair of endings ties with the first, in this ranking or in the potential's alone, so its values could have come first"], "bonding": "shortest distance across 3.25 Å (Ba–Be, the film's atom first); contacts within 1.17 times their covalent radii and 0.7 Å of both atoms' shortest: Ba–Be 18.1 per nm² at 3.25–3.62 Å", "structure": {"cell_A": [[-2.261, 7.834, 0.0], [-7.915, -1.958, 0.0], [0.0, 0.0, 36.0]], "symbols": "Be Be Be Be Be Be Be Be Be Be Be Be Be Be Be Be Be Be Be Be Be Be Be Be Be Be Be Be Be Be Be Be Be Be Be Be Be Be Be Be Be Be Be Be Be Be Be Be Be Be Be Be Be Be Be Be Be Be Be Be Be Be Be Be Be Be Be Be Be Be Be Be Be Be Be Be Be Be Be Be Be Be Be Be Be Be Be Be Be Be O O Nb Nb Nb O Nb O O O Nb Nb Nb O O Ba O O O Nb Nb Nb O Nb O O O Nb Nb Nb O O Ba O O O Nb Nb Nb O Nb O O O Nb Nb Nb O O Ba O O O Nb Nb Nb O Nb O O O Nb Nb Nb O O Ba O", "substrate_atoms": 90, "positions_from_the_learned_potential_A": [[-6.79, 1.31, 6.54], [-5.65, 0.66, 8.37], [-6.78, 1.31, 10.15], [-5.65, 0.65, 11.93], [-6.79, 1.3, 13.72], [-5.65, 0.65, 15.47], [-7.92, 3.26, 6.54], [-6.78, 2.61, 8.37], [-7.91, 3.27, 10.15], [-6.78, 2.61, 11.93], [-7.91, 3.26, 13.72], [-6.78, 2.6, 15.52], [-9.05, 5.22, 6.54], [-7.91, 4.57, 8.37], [-9.04, 5.22, 10.15], [-7.91, 4.57, 11.94], [-9.05, 5.22, 13.73], [-7.91, 4.57, 15.51], [-4.52, 1.31, 6.54], [-3.39, 0.66, 8.37], [-4.52, 1.31, 10.15], [-3.39, 0.65, 11.94], [-4.52, 1.31, 13.73], [-3.4, 0.65, 15.54], [-5.65, 3.26, 6.54], [-4.52, 2.61, 8.37], [-5.65, 3.27, 10.15], [-4.52, 2.61, 11.94], [-5.65, 3.26, 13.73], [-4.53, 2.61, 15.61], [-6.79, 5.22, 6.54], [-5.65, 4.57, 8.37], [-6.78, 5.22, 10.15], [-5.65, 4.57, 11.94], [-6.78, 5.22, 13.72], [-5.64, 4.57, 15.52], [-5.65, -0.65, 6.54], [-6.78, 6.53, 8.37], [-5.65, -0.65, 10.15], [-6.78, 6.53, 11.94], [-5.65, -0.66, 13.72], [-6.79, 6.52, 15.55], [-2.26, 1.31, 6.54], [-1.13, 0.66, 8.37], [-2.26, 1.31, 10.15], [-1.13, 0.65, 11.93], [-2.27, 1.31, 13.72], [-1.13, 0.65, 15.47], [-3.39, 3.26, 6.54], [-2.26, 2.61, 8.37], [-3.39, 3.27, 10.15], [-2.26, 2.61, 11.94], [-3.39, 3.26, 13.73], [-2.27, 2.62, 15.54], [-4.52, 5.22, 6.54], [-3.39, 4.57, 8.37], [-4.52, 5.22, 10.15], [-3.39, 4.57, 11.93], [-4.52, 5.23, 13.72], [-3.39, 4.57, 15.47], [-3.39, -0.65, 6.54], [-4.52, 6.53, 8.37], [-3.39, -0.65, 10.15], [-4.52, 6.53, 11.94], [-3.39, -0.65, 13.74], [-4.51, 6.54, 15.57], [-7.92, -0.65, 6.54], [-6.78, -1.3, 8.37], [-7.91, -0.65, 10.15], [-6.78, -1.3, 11.94], [-7.91, -0.65, 13.72], [-6.79, -1.3, 15.55], [-1.13, 3.26, 6.54], [-7.91, 0.66, 8.37], [-1.13, 3.27, 10.15], [-7.92, 0.65, 11.94], [-1.13, 3.26, 13.74], [-7.92, 0.64, 15.57], [-2.26, 5.22, 6.54], [-9.05, 2.61, 8.37], [-2.26, 5.22, 10.15], [-9.04, 2.61, 11.94], [-2.26, 5.22, 13.72], [-9.04, 2.62, 15.55], [-3.39, 7.18, 6.54], [-2.26, 6.53, 8.37], [-3.39, 7.18, 10.15], [-2.26, 6.53, 11.94], [-3.39, 7.17, 13.72], [-2.27, 6.53, 15.55], [-3.43, 6.87, 29.46], [-8.8, 3.45, 29.46], [-9.36, 5.41, 29.33], [-3.43, 6.87, 27.4], [-8.8, 3.44, 27.4], [-2.86, 4.91, 27.2], [-9.36, 5.4, 25.15], [-3.43, 6.87, 25.19], [-8.8, 3.44, 25.19], [-2.86, 4.91, 23.09], [-3.41, 6.88, 23.04], [-8.8, 3.45, 23.04], [-9.36, 5.4, 20.93], [-3.43, 6.88, 20.92], [-8.79, 3.44, 20.92], [-2.92, 4.82, 18.62], [-9.38, 5.4, 18.95], [-2.3, 2.96, 29.46], [-7.67, -0.47, 29.46], [-8.23, 1.49, 29.33], [-2.3, 2.95, 27.4], [-7.66, -0.48, 27.4], [-1.73, 1.0, 27.2], [-8.23, 1.49, 25.15], [-2.3, 2.95, 25.19], [-7.67, -0.47, 25.19], [-1.73, 1.0, 23.09], [-2.32, 2.95, 23.03], [-7.66, -0.5, 23.03], [-8.23, 1.48, 20.9], [-2.3, 2.96, 20.92], [-7.67, -0.47, 20.92], [-1.58, 0.91, 18.62], [-8.22, 1.48, 18.95], [-7.39, 5.9, 29.46], [-4.84, 4.42, 29.46], [-5.41, 6.39, 29.33], [-7.39, 5.89, 27.4], [-4.84, 4.41, 27.4], [-6.82, 3.93, 27.2], [-5.41, 6.38, 25.15], [-7.39, 5.89, 25.19], [-4.85, 4.42, 25.19], [-6.82, 3.93, 23.09], [-7.4, 5.89, 23.03], [-4.83, 4.4, 23.04], [-5.4, 6.39, 20.91], [-7.38, 5.89, 20.92], [-4.85, 4.43, 20.93], [-6.88, 3.97, 18.67], [-5.4, 6.39, 18.95], [-6.26, 1.98, 29.46], [-3.71, 0.51, 29.46], [-4.27, 2.47, 29.33], [-6.25, 1.98, 27.4], [-3.71, 0.5, 27.4], [-5.69, 0.02, 27.2], [-4.28, 2.46, 25.15], [-6.26, 1.98, 25.19], [-3.71, 0.51, 25.19], [-5.69, 0.02, 23.09], [-6.23, 1.98, 23.04], [-3.71, 0.52, 23.03], [-4.28, 2.47, 20.94], [-6.26, 1.97, 20.93], [-3.72, 0.51, 20.92], [-5.63, 0.12, 18.62], [-4.33, 2.5, 18.96]], "relaxed_positions_A": [[-6.79, 1.31, 6.54], [-5.65, 0.66, 8.37], [-6.78, 1.31, 10.15], [-5.66, 0.66, 11.96], [-6.77, 1.3, 13.77], [-5.64, 0.65, 15.57], [-7.92, 3.26, 6.54], [-6.78, 2.61, 8.37], [-7.91, 3.27, 10.15], [-6.79, 2.62, 11.96], [-7.9, 3.26, 13.76], [-6.77, 2.6, 15.59], [-9.05, 5.22, 6.54], [-7.91, 4.57, 8.37], [-9.04, 5.22, 10.15], [-7.92, 4.57, 11.97], [-9.04, 5.22, 13.79], [-7.9, 4.57, 15.6], [-4.52, 1.31, 6.54], [-3.39, 0.66, 8.37], [-4.52, 1.31, 10.15], [-3.4, 0.66, 11.96], [-4.51, 1.3, 13.77], [-3.38, 0.65, 15.61], [-5.65, 3.26, 6.54], [-4.52, 2.61, 8.37], [-5.65, 3.27, 10.15], [-4.53, 2.62, 11.98], [-5.64, 3.26, 13.78], [-4.51, 2.61, 15.69], [-6.79, 5.22, 6.54], [-5.65, 4.57, 8.37], [-6.78, 5.22, 10.15], [-5.66, 4.58, 11.96], [-6.77, 5.22, 13.76], [-5.64, 4.57, 15.59], [-5.65, -0.65, 6.54], [-6.78, 6.53, 8.37], [-5.65, -0.65, 10.15], [-6.79, 6.53, 11.97], [-5.64, -0.66, 13.77], [-6.78, 6.52, 15.62], [-2.26, 1.31, 6.54], [-1.13, 0.66, 8.37], [-2.26, 1.31, 10.15], [-1.13, 0.66, 11.97], [-2.25, 1.3, 13.77], [-1.12, 0.65, 15.57], [-3.39, 3.26, 6.54], [-2.26, 2.61, 8.37], [-3.39, 3.27, 10.15], [-2.27, 2.62, 11.96], [-3.38, 3.26, 13.77], [-2.25, 2.61, 15.61], [-4.52, 5.22, 6.54], [-3.39, 4.57, 8.37], [-4.52, 5.22, 10.15], [-3.4, 4.57, 11.96], [-4.51, 5.22, 13.77], [-3.38, 4.56, 15.57], [-3.39, -0.65, 6.54], [-4.52, 6.53, 8.37], [-3.39, -0.65, 10.15], [-4.53, 6.53, 11.97], [-3.38, -0.65, 13.79], [-4.5, 6.53, 15.65], [-7.92, -0.65, 6.54], [-6.78, -1.3, 8.37], [-7.91, -0.65, 10.15], [-6.79, -1.3, 11.97], [-7.9, -0.65, 13.76], [-6.77, -1.3, 15.62], [-1.13, 3.26, 6.54], [-7.91, 0.66, 8.37], [-1.13, 3.27, 10.15], [-7.92, 0.66, 11.97], [-1.12, 3.26, 13.79], [-7.9, 0.64, 15.65], [-2.26, 5.22, 6.54], [-9.05, 2.61, 8.37], [-2.26, 5.22, 10.15], [-9.05, 2.62, 11.97], [-2.25, 5.22, 13.77], [-9.03, 2.62, 15.62], [-3.39, 7.18, 6.54], [-2.26, 6.53, 8.37], [-3.39, 7.18, 10.15], [-2.27, 6.53, 11.97], [-3.38, 7.18, 13.76], [-2.26, 6.52, 15.62], [-3.42, 6.87, 29.59], [-8.79, 3.45, 29.6], [-9.36, 5.41, 29.46], [-3.42, 6.87, 27.54], [-8.79, 3.43, 27.54], [-2.86, 4.91, 27.33], [-9.36, 5.4, 25.29], [-3.42, 6.87, 25.32], [-8.8, 3.44, 25.33], [-2.86, 4.91, 23.24], [-3.42, 6.87, 23.16], [-8.79, 3.44, 23.16], [-9.36, 5.4, 21.05], [-3.42, 6.87, 21.05], [-8.79, 3.44, 21.05], [-2.89, 4.86, 18.76], [-9.38, 5.41, 19.08], [-2.29, 2.96, 29.59], [-7.66, -0.47, 29.6], [-8.23, 1.49, 29.46], [-2.29, 2.95, 27.54], [-7.66, -0.48, 27.54], [-1.73, 1.0, 27.33], [-8.23, 1.48, 25.29], [-2.29, 2.95, 25.32], [-7.67, -0.47, 25.33], [-1.73, 1.0, 23.24], [-2.29, 2.95, 23.16], [-7.66, -0.47, 23.16], [-8.23, 1.48, 21.05], [-2.3, 2.96, 21.05], [-7.67, -0.48, 21.05], [-1.64, 0.95, 18.76], [-8.22, 1.48, 19.08], [-7.38, 5.89, 29.59], [-4.84, 4.42, 29.6], [-5.4, 6.39, 29.46], [-7.38, 5.89, 27.54], [-4.83, 4.41, 27.54], [-6.81, 3.93, 27.33], [-5.4, 6.38, 25.29], [-7.38, 5.89, 25.32], [-4.84, 4.42, 25.33], [-6.82, 3.93, 23.24], [-7.38, 5.89, 23.16], [-4.84, 4.42, 23.16], [-5.4, 6.38, 21.05], [-7.38, 5.89, 21.05], [-4.84, 4.42, 21.06], [-6.85, 3.95, 18.78], [-5.39, 6.38, 19.08], [-6.25, 1.98, 29.59], [-3.71, 0.51, 29.6], [-4.27, 2.47, 29.46], [-6.25, 1.97, 27.54], [-3.7, 0.5, 27.54], [-5.68, 0.02, 27.33], [-4.27, 2.46, 25.29], [-6.25, 1.97, 25.32], [-3.71, 0.51, 25.33], [-5.68, 0.02, 23.24], [-6.25, 1.97, 23.16], [-3.7, 0.5, 23.16], [-4.27, 2.47, 21.05], [-6.25, 1.97, 21.06], [-3.71, 0.51, 21.05], [-5.65, 0.07, 18.76], [-4.3, 2.48, 19.08]], "largest_force_eV_per_A": 0.071}, "run_times": ["structure search with the learned potential PET-MAD and D3 (158 atoms): 261 s on 16 vCPUs (AMD EPYC).", "r²SCAN+rVV10 relaxation of a slab in our DFT code, 5 runs (68 to 158 atoms): 25 to 338 s each on 16 vCPUs (AMD EPYC, Intel Xeon).", "r²SCAN+rVV10 single point of a slab in our DFT code, 5 runs (68 to 158 atoms): 37 to 314 s each on 16 vCPUs (AMD EPYC, Intel Xeon)."]}